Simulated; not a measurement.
{"stack_from_the_bottom_up": "Mo(110) | Zr-terminated Zr4Al3(10-10)", "subject": "The electrical resistance and the adhesion of a clean, sharp join of two conductors, as at the floor of a via in a chip's wiring.", "series": ["Sharp joins with Mo(110) (what changes is the other conductor, and with it the match of the lattices)", "Sharp joins with Zr-terminated Zr4Al3(10-10) (what changes is the other conductor, and with it the match of the lattices)"], "method": {"structure": "Plane-wave PAW r²SCAN in our DFT code, at 0 K, with a smooth cutoff centred on 450 eV and no spin–orbit coupling. The slab has 111 atoms and 86 Å², with vacuum beyond it and a dipole correction. Its crystals share one plane lattice, at which each bulk was relaxed along the normal. Each lead's outer planes keep that bulk's spacing, and the upper ones move as one block. The rest was relaxed with 10 k-points in the plane and 0.2 eV of Gaussian smearing, with spin. The candidate forms were ranked without spin, and only the lowest few were tried with it.", "search": "The learned potentials PET-MAD-XS and PET-MAD proposed forms, in 495 relaxations and short anneals. Those varied each crystal's translation and twin, and the number of each lead's atoms at its face (by whole formula units), which come from or go to its bulk. 2 of 2 independent searches ended within 0.01 J/m² of PET-MAD's lowest. r²SCAN relaxed 6 forms, and the lowest that kept both leads' crystals whole is given, whose start PET-MAD had put 0.02 J/m² over its own. The faces, their terminations and orientation, and the repeat were chosen, and not searched. The interfaces were kept sharp, so mixing and reaction weren't tried.", "resistance": "Landauer transmission at zero bias between two semi-infinite perfect crystals, from plane-wave PAW DFT in our DFT code, in r²SCAN, PBEsol and LAK (the meta-GGA of Lebeda, Aschebrock and Kümmel), all on one structure. The junction's potential comes from a slab of 225 atoms, with about 15 Å or more of each crystal, k-points that span 38 Å or more, a Gaussian smearing of 0.1 eV and no search for lower electronic states. Each crystal's potential comes from a bulk run of its own. The plane waves fade out smoothly around 450 eV in r²SCAN, 300 eV in PBEsol and 570 eV in LAK. The conductance per area, G, is averaged over the electrons' energies at 300 K, with the atoms at rest, and is summed over 56 inequivalent k-points in r²SCAN, on a fixed mesh of 18×6. With G₁ and G₂ the perfect crystals' ballistic conductances, the specific resistance is 1/G − (1/G₁ + 1/G₂)/2, a formula that takes the arriving electrons' directions to be randomised. 1 fΩ m² is 10⁻¹⁵ Ω m².", "adhesion": "The work of adhesion parts two materials. A bare lead is left with a perfect, pure face, for which any atoms come from or go to its bulk. Each half keeps the stack's plane lattice, and was shaken and relaxed by r²SCAN, with no search for reconstructions. The energies are single points with 22 k-points and 0.15 eV of smearing, extrapolated to none, each with a search for lower electronic states, which tries other magnetic orders in r²SCAN only. PBEsol and RPBE use r²SCAN's structures, scaled evenly to their own mean volume of the two leads."}, "checks_and_errors": {"resistance": "This method missed its lab check. On sharp joins of 27 pairs of elemental metals, the main method differed from the resistances measured in cold, mostly sputtered multilayers by a factor of 1.8 on average, with 16 too high, and several off by over threefold. A magnet counted by a quarter of the sum of its two spins' resistances. Without the 4 pairs that mix most in those samples the mean factor was 1.6. Where two pairs' measurements differ by over 75%, it ordered them rightly 83% of the time. Through a layer of h-BN it was many orders of magnitude under the one measurement, whose transferred sheet may not have been in clean contact. We found no usable measurement for a conducting liner, a residue or a compound's join. As a second code, SIESTA with TBtrans repeated 88 of our smaller junctions in PBEsol, on the same structures and by the same formula. Of those, 53 had a liner or residue, and 81 were drawn at random. It gave no result on 2 more. It hadn't finished 2 more. Our DFT code's whole resistance differed from SIESTA's by a median 1.9%, and by at most 17%.", "adhesion": "Works of adhesion missed our lab check, on 12 similar pairs, nearly all with Cu. Clean cells at 0 K differed from the measurements, most of which were made hot, by 99% of their size on average (10 too high).", "our_tests_of_these_stacks": "In 12 stacks, longer leads with refined k-points moved the resistance by under 4%, but by 9% through graphene. In eight, denser k-points moved the work by under 1%. Relaxing 4 Å more of each lead moved the work by up to 3%, and the resistance by up to 4% in six joins and by 5, 9 and 21% through three crystalline films. In 12 joins drawn at random, a search of twice the effort from another seed found a form over 0.01 J/m² lower once, by 0.02 J/m². Another orientation can change both values far more. ", "limits": "A real join is often rough, mixed or contaminated. A small repeat has no widely spaced misfit dislocations, and fixes the crystals' orientation and strain."}, "layers_in_r²SCAN": {"lower Mo": {"crystal": "bcc", "surface_cells": 12, "principal_strains_in_the_plane_percent": [2.9, -0.7], "strain_along_the_normal_percent": -0.9}, "upper Zr4Al3": {"crystal": "space group P6/mmm", "surface_cells": 3, "principal_strains_in_the_plane_percent": [0.7, -2.7], "strain_along_the_normal_percent": 0.3, "least_angle_between_its_closest_rows_and_those_of_the_crystal_below_deg": 0}, "atoms_added_to_the_lower_and_the_upper_lead's_perfect_face": [-3, 0]}, "resistance": {"by_method": {"r²SCAN": {"specific_resistance_fOhm_m2": 3.86, "conductance_per_fOhm_m2": 0.1742, "perfect_crystal's_ballistic_conductance_per_fOhm_m2": {"lower Mo": 1.15, "upper Zr4Al3": 0.346}, "percent_of_channels_reflected": {"lower Mo": 84.8, "upper Zr4Al3": 49.6}, "percent_that_must_reflect_for_want_of_a_channel_at_the_same_wavevector_of_this_cell": {"lower Mo": 70.0, "upper Zr4Al3": 0.0}, "change_in_the_resistance_on_every_other_k_point_percent": 0.7}, "PBEsol": {"specific_resistance_fOhm_m2": 3.62, "conductance_per_fOhm_m2": 0.1859, "perfect_crystal's_ballistic_conductance_per_fOhm_m2": {"lower Mo": 1.19, "upper Zr4Al3": 0.375}, "percent_of_channels_reflected": {"lower Mo": 84.4, "upper Zr4Al3": 50.4}, "percent_that_must_reflect_for_want_of_a_channel_at_the_same_wavevector_of_this_cell": {"lower Mo": 68.0, "upper Zr4Al3": 0.0}, "change_in_the_resistance_on_every_other_k_point_percent": -0.1}, "LAK": {"specific_resistance_fOhm_m2": 4.12, "conductance_per_fOhm_m2": 0.1631, "perfect_crystal's_ballistic_conductance_per_fOhm_m2": {"lower Mo": 1.09, "upper Zr4Al3": 0.322}, "percent_of_channels_reflected": {"lower Mo": 85.1, "upper Zr4Al3": 49.3}, "percent_that_must_reflect_for_want_of_a_channel_at_the_same_wavevector_of_this_cell": {"lower Mo": 71.0, "upper Zr4Al3": 0.0}, "change_in_the_resistance_on_every_other_k_point_percent": 2.2}}, "range_across_methods_as_percent_of_their_mean": 12.8, "what_it_adds_to_a_via_of_10_by_10_nm_in_r²SCAN_ohm": 38.6, "specific_resistance_if_the_join_scattered_every_electron_at_random_from_r²SCAN's_leads_fOhm_m2": 1.88}, "adhesion": {"lower Mo | upper Zr4Al3": {"work_of_adhesion_J_m2": {"r²SCAN": 3.81, "PBEsol": 3.98, "RPBE": 3.31}, "work_functions_of_the_parted_faces_in_r²SCAN_eV": {"lower half": 4.48, "upper half": 3.4}}}, "other_low_forms": [{"r²SCAN_energy_over_the_given_form_J_m2": 0.029, "r²SCAN_specific_resistance_fOhm_m2": 3.68}], "with_copper_for_comparison": {"Cu(111) | Mo(110)": {"specific_resistance_fOhm_m2": {"r²SCAN": 1.46, "PBEsol": 1.39, "LAK": 1.53}, "work_of_adhesion_J_m2": {"r²SCAN": 3.58, "PBEsol": 3.82, "RPBE": 2.85}}, "Cu(111) | Zr-terminated Zr4Al3(10-10)": {"specific_resistance_fOhm_m2": {"r²SCAN": 2.58, "PBEsol": 2.5, "LAK": 2.74}, "work_of_adhesion_J_m2": {"r²SCAN": 2.89, "PBEsol": 3.02, "RPBE": 2.31}}}, "bonds_and_charges_in_r²SCAN": {"lower Mo | upper Zr4Al3": {"spacing_of_the_two_first_layers_A": 0.51, "their_ranges_of_heights_A": [0.27, 0.41], "pairs_of_the_two_materials": {"Mo-Al": {"shortest_A": 2.63, "within_3.19_A": {"per_nm2": 19.7, "mean_A": 2.74}}, "Mo-Zr": {"shortest_A": 2.66, "within_3.48_A": {"per_nm2": 38.3, "mean_A": 3.04}}}, "atoms_at_the_interface": {"lower Mo": {"Mo": {"atoms": 9, "mean_hirshfeld_moment_muB": 0.0}}, "upper Zr4Al3": {"Zr": {"atoms": 3, "mean_hirshfeld_moment_muB": 0.0}}}}, "the leads' deeper relaxed planes": {"lower Mo": {"Mo": {"atoms": 24, "mean_hirshfeld_moment_muB": 0.0}}, "upper Zr4Al3": {"Zr": {"atoms": 12, "mean_hirshfeld_moment_muB": 0.0}, "Al": {"atoms": 9, "mean_hirshfeld_moment_muB": 0.0}}}}, "notes": ["r²SCAN found moments of up to 0.7 μB in the stack and 0.8 μB in the upper half, counting the slab's far faces.", "RPBE found moments of up to 0.3 μB in the upper half, counting the slab's far faces."], "structure": {"about": "The relaxed slab. Its first 24 atoms and its next 24 are perfect crystal, which the lower and the upper lead continue.", "cell_A": [[5.4196, 0.0, 0.0], [0.0, 15.8823, 0.0], [0.0, 0.0, 35.0]], "atoms_A": [["Mo", 3.613, 5.294, 8.708], ["Mo", 2.71, 7.941, 8.708], ["Mo", 1.807, 10.588, 8.708], ["Mo", 0.903, 13.235, 8.708], ["Mo", 0.0, 0.0, 8.708], ["Mo", 4.516, 2.647, 8.708], ["Mo", 0.903, 5.294, 8.708], ["Mo", 0.0, 7.941, 8.708], ["Mo", 4.516, 10.588, 8.708], ["Mo", 3.613, 13.235, 8.708], ["Mo", 2.71, 0.0, 8.708], ["Mo", 1.807, 2.647, 8.708], ["Mo", 4.516, 6.618, 6.5], ["Mo", 3.613, 9.265, 6.5], ["Mo", 2.71, 11.912, 6.5], ["Mo", 1.807, 14.559, 6.5], ["Mo", 0.903, 1.324, 6.5], ["Mo", 0.0, 3.971, 6.5], ["Mo", 1.807, 6.618, 6.5], ["Mo", 0.903, 9.265, 6.5], ["Mo", 0.0, 11.912, 6.5], ["Mo", 4.516, 14.559, 6.5], ["Mo", 3.613, 1.324, 6.5], ["Mo", 2.71, 3.971, 6.5], ["Zr", 2.124, 1.333, 22.868], ["Zr", 2.124, 11.922, 22.868], ["Zr", 2.124, 6.628, 22.868], ["Zr", 3.42, 3.98, 24.441], ["Zr", 3.42, 14.569, 24.441], ["Zr", 3.42, 9.275, 24.441], ["Zr", 0.828, 3.98, 24.441], ["Zr", 0.828, 14.569, 24.441], ["Zr", 0.828, 9.275, 24.441], ["Al", 4.834, 1.333, 24.441], ["Al", 4.834, 11.922, 24.441], ["Al", 4.834, 6.628, 24.441], ["Zr", 2.124, 1.333, 26.015], ["Zr", 2.124, 11.922, 26.015], ["Zr", 2.124, 6.628, 26.015], ["Al", 4.834, 2.657, 26.805], ["Al", 4.834, 13.245, 26.805], ["Al", 4.834, 7.951, 26.805], ["Al", 4.834, 0.01, 26.805], ["Al", 4.834, 10.598, 26.805], ["Al", 4.834, 5.304, 26.805], ["Zr", 2.124, 14.569, 27.596], ["Zr", 2.124, 9.275, 27.596], ["Zr", 2.124, 3.98, 27.596], ["Mo", 1.847, 2.65, 13.095], ["Mo", 0.98, 5.279, 13.115], ["Mo", 0.039, 7.934, 13.122], ["Mo", 4.455, 10.6, 13.129], ["Mo", 3.542, 13.251, 13.105], ["Mo", 2.673, 0.033, 13.125], ["Mo", 4.571, 2.624, 13.139], ["Mo", 3.625, 5.301, 13.133], ["Mo", 2.691, 7.949, 13.118], ["Mo", 1.799, 10.588, 13.106], ["Mo", 0.889, 13.228, 13.144], ["Mo", 5.403, -0.004, 13.093], ["Mo", 2.733, 3.956, 10.926], ["Mo", 1.817, 6.617, 10.916], ["Mo", 0.892, 9.281, 10.931], ["Mo", 5.398, 11.915, 10.911], ["Mo", 4.509, 14.564, 10.939], ["Mo", 3.619, 1.321, 10.908], ["Mo", 0.009, 3.975, 10.925], ["Mo", 4.529, 6.614, 10.911], ["Mo", 3.613, 9.25, 10.926], ["Mo", 2.695, 11.913, 10.915], ["Mo", 1.794, 14.562, 10.911], ["Mo", 0.903, 1.326, 10.913], ["Zr", 1.891, 6.615, 15.962], ["Zr", 1.007, 1.366, 15.551], ["Zr", 2.583, 11.936, 15.889], ["Al", 4.896, 7.949, 17.374], ["Al", 4.589, 2.689, 17.402], ["Al", 5.186, 13.219, 17.393], ["Al", 4.522, 5.318, 17.386], ["Al", 5.0, 15.859, 17.453], ["Al", 4.837, 10.569, 17.384], ["Zr", 1.897, 3.861, 18.034], ["Zr", 2.358, 14.706, 18.035], ["Zr", 2.153, 9.289, 18.07], ["Zr", 3.365, 6.636, 19.747], ["Zr", 3.416, 1.327, 19.77], ["Zr", 3.49, 11.932, 19.717], ["Zr", 0.778, 6.612, 19.718], ["Zr", 0.803, 1.347, 19.764], ["Zr", 0.899, 11.915, 19.752], ["Al", 4.739, 3.991, 19.708], ["Al", 4.922, 14.552, 19.719], ["Al", 4.848, 9.27, 19.707], ["Zr", 2.075, 3.98, 21.245], ["Zr", 2.169, 14.568, 21.242], ["Zr", 2.132, 9.276, 21.249], ["Al", 4.805, 5.306, 22.071], ["Al", 4.856, 0.008, 22.08], ["Al", 4.839, 10.598, 22.071], ["Al", 4.806, 2.66, 22.079], ["Al", 4.86, 13.241, 22.076], ["Al", 4.837, 7.95, 22.07], ["Mo", 3.557, 9.242, 15.332], ["Mo", 1.595, 14.495, 15.369], ["Mo", 2.919, 3.987, 15.381], ["Mo", 4.579, 6.636, 15.115], ["Mo", 5.324, 11.861, 15.145], ["Mo", 3.663, 1.296, 15.34], ["Mo", 0.864, 9.274, 15.354], ["Mo", 4.312, 14.534, 15.256], ["Mo", 0.196, 4.036, 15.286]]}, "run_times": ["r²SCAN relaxation of a bulk crystal, in our DFT code (1 atoms): 4 s on 8 vCPUs (AMD EPYC).", "r²SCAN relaxation of a bulk crystal, in our DFT code (7 atoms): 24 s on 16 vCPUs (Intel Xeon).", "r²SCAN relaxation of the bulk crystals on their common plane lattice, in our DFT code (7 atoms): 68 s on 16 vCPUs (Intel Xeon).", "search for the stack's forms with the learned potentials PET-MAD-XS and PET-MAD, 2 runs (111 atoms): 798 to 1,053 s each on 16 vCPUs (AMD EPYC).", "r²SCAN relaxation of the stack, in our DFT code, 6 runs (110 to 113 atoms): 517 to 1,561 s each on 16 vCPUs (Intel Xeon).", "r²SCAN single point of a strained bulk crystal, in our DFT code (1 atoms): 81 s on 16 vCPUs (Intel Xeon).", "r²SCAN single point, in our DFT code, 4 runs (111 atoms): 91 to 134 s each on one H100.", "r²SCAN relaxation of the stack, in our DFT code, 2 runs (111 atoms): 25 to 26 s each on one H100.", "r²SCAN relaxation of one of the parted halves, in our DFT code, 3 runs (54 to 60 atoms): 104 to 161 s each on 16 vCPUs (AMD EPYC, Intel Xeon).", "r²SCAN single point, in our DFT code, 3 runs (54 to 60 atoms): 1,125 to 2,622 s each on 16 vCPUs (AMD EPYC, Intel Xeon).", "PBEsol relaxation of a bulk crystal, in our DFT code (1 atoms): 6 s on 8 vCPUs (AMD EPYC).", "PBEsol relaxation of a bulk crystal, in our DFT code (7 atoms): 34 s on 16 vCPUs (Intel Xeon).", "PBEsol single point, in our DFT code, 2 runs (54 to 60 atoms): 693 to 861 s each on 16 vCPUs (AMD EPYC, Intel Xeon).", "RPBE relaxation of a bulk crystal, in our DFT code (1 atoms): 6 s on 8 vCPUs (AMD EPYC).", "RPBE relaxation of a bulk crystal, in our DFT code (7 atoms): 12 s on 16 vCPUs (AMD EPYC).", "RPBE single point, in our DFT code, 2 runs (54 to 60 atoms): 1,068 to 2,483 s each on 16 vCPUs (Intel Xeon).", "PBEsol single point, in our DFT code (111 atoms): 85 s on one H100.", "RPBE single point, in our DFT code (111 atoms): 92 s on one H100.", "PBEsol single point of a strained bulk crystal, in our DFT code (1 atoms): 36 s on 16 vCPUs (Intel Xeon).", "RPBE single point of a strained bulk crystal, in our DFT code (1 atoms): 37 s on 16 vCPUs (Intel Xeon Platinum 8488C).", "r²SCAN transmission in our DFT code, 2 runs (225 atoms): 130 to 151 s each on one H100.", "PBEsol transmission in our DFT code (225 atoms): 102 s on one H100.", "LAK transmission in our DFT code (225 atoms): 166 s on one H100."]}